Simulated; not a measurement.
{"formula": "SnP2S6", "space_group": "R3", "property": "relaxed structure and ground state", "method": {"name": "PBE0", "program": "dft", "in_general": "The crystal is relaxed with density functional theory in a plane-wave PAW code, using PBE0, a hybrid functional with a quarter of exact exchange, with spin. DFT starts from a learned potential's guess (PET-MAD or PET-OMat) where that lies near the starting structure, and from the starting structure too where the guess goes far. A few collinear magnetic orders are tried wherever a moment survives, and the relaxation keeps the starting symmetry unless such an order lowers it. All this is at 0 K, for perfectly ordered crystals, without zero-point energy, spin–orbit coupling, a Hubbard U or long-range dispersion forces. Here r²SCAN relaxes each crystal first and searches its magnetic orders. PBE0 then relaxes it again on a coarser k-mesh, and its energy is corrected to the usual mesh by the change that r²SCAN shows between the two. In HSE06, where we tested it, that leaves an error of about 2 meV per atom in an insulator, and up to 20 in a metal. Where both functionals give a crystal no moments and a gap of over 0.15 eV, and r²SCAN shows that the coarser mesh displaces its structure, that is corrected in the same way.", "caveats": ["Here k is in the reciprocal axes of the conventional cell. PBE0 is meant for wide gaps. In our tests, those that it put under 5 eV were 0.5 eV too wide on average, though ZnO's and AgCl's were a little too narrow."]}, "values": {"volume_Å3_per_atom": 26.07, "density_g_per_cm3": 2.64, "formation_energy_eV_per_atom": -0.329, "band_gap_eV": 2.98, "least_direct_gap_eV": 3.23, "magnetic_order": "none"}, "structure": {"cell": {"a": 6.066, "c": 22.094}, "sites": [["Sn", "3a", 0, 0, 0], ["P", "3a", 0, 0, 0.2834], ["P", "3a", 0, 0, 0.3831], ["S", "9b", 0.0219, 0.3371, 0.075], ["S", "9b", 0.0221, 0.6852, 0.9249]], "relaxed_in": "PBE0", "starting_structure": "a calculated one from the Materials Project", "before_relaxation": {"space_group": "R3", "cell": {"a": 6.059, "c": 20.255}, "sites": [["Sn", "3a", 0, 0, 0], ["P", "3a", 0, 0, 0.2782], ["P", "3a", 0, 0, 0.3877], ["S", "9b", 0.0183, 0.3397, 0.0816], ["S", "9b", 0.0191, 0.6808, 0.9179]]}}, "notes_on_the_results": {"notes": ["Relaxed SnP₂S₆: space group R3, 9 atoms in the primitive cell, 26.07 Å³ per atom, 2.64 g/cm³", "Neighbours: Sn has 6 S at 2.58 Å [SnS₆ octahedron, angles 83 to 100°]. P1 has 3 S at 2.02 Å and 1 P at 2.20 Å. P2 has 3 S at 2.02 Å and 1 P at 2.20 Å. S1 has 1 P at 2.02 Å and 1 Sn at 2.58 Å (P–S–Sn 105°). S2 has 1 P at 2.02 Å and 1 Sn at 2.58 Å (P–S–Sn 105°).", "The strongest bonds, judged by their lengths, form layers, and the shortest contact between those is S–S at 4.49 Å.", "Formation energy: −0.329 eV per atom, from grey Sn (space group Fd-3m), black P (space group Cmce; measured enthalpies usually start from red P or else from white P, which lies higher) and orthorhombic S₈ (space group Fddd).", "Magnetism: no moments.", "r²SCAN had relaxed the crystal to 23.98 Å³ per atom.", "Band gap (PBE0): 2.98 eV, indirect, from a point near k = (0.33, 0.33, 0.66) to Γ. The least direct gap is 3.23 eV, at a point near k = (0.66, −0.33, 0.05). On this structure r²SCAN's gap is 1.69 eV, and its least direct gap is 1.88 eV. Here k is in the reciprocal axes of the conventional cell. PBE0 is meant for wide gaps. In our tests, those that it put under 5 eV were 0.5 eV too wide on average, though ZnO's and AgCl's were a little too narrow."]}, "run_times": {"this_calculation": ["r²SCAN single point, 3 runs (9 atoms): from 3 s (25 k-points) to 8 s (50 k-points, spin-polarised) on 4 vCPUs, summing to 18 s.", "r²SCAN relaxation (9 atoms, 50 k-points, 8 steps): 22 s on 4 vCPUs (Intel Xeon).", "r²SCAN relaxation (9 atoms, 196 k-points, 2 steps): 10 s on 16 vCPUs (Intel Xeon).", "PBE0 relaxation, 2 runs (9 atoms, 25 k-points): 10 s (2 steps) and 20 s (8 steps) on 16 vCPUs (AMD EPYC).", "r²SCAN single point with band energies, 3 runs (9 atoms, 49 k-points): from 6 s (bands at 33 k-points) to 8 s (bands at 64 k-points) on 4 vCPUs (AMD EPYC), summing to 20 s.", "PBE0 single point with band energies (9 atoms, 49 k-points, bands at 4 k-points): 16 s on 16 vCPUs (AMD EPYC).", "Together these used 19 vCPU-minutes."]}}